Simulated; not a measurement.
{"material": "amorphous Ni₅₀B₄₀W₁₀", "nominal_atomic_percent": {"B": 40.0, "Ni": 50.0, "W": 10.0}, "how_its_cells_were_made": "The learned potential PET-MAD-S 1.6 cooled 6 melts of about 100 atoms (starting temperature 2900 to 3700 K) at 81 to 100 K/ps, with its pressure corrected to DFT's, to 45% of their starting temperature, and then to 300 K in a few ps. VASP, in r²SCAN at one k-point, without spin, then relaxed each glass's atoms and volume at 0 K. So fast a quench leaves more disorder than a real glass has, and the composition may really crystallise or unmix.", "cell": "Number 1 of 6. One cell's values scatter about the glass's.", "atoms_in_the_cell": {"B": 40, "Ni": 50, "W": 10}, "structure": {"method": "A learned potential's quench, relaxed in r²SCAN by VASP.", "cubic_cell_side_angstrom": 9.727, "positions_angstrom": {"B": [[8.81, 5.11, 7.23], [0.89, 8.45, 8.53], [7.48, 8.64, 6.6], [7.64, 3.77, 9.7], [2.29, 0.32, 1.16], [4.47, 1.11, 4.84], [7.56, 8.31, 8.4], [7.46, 4.09, 7.98], [2.52, 7.2, 2.44], [5.75, 8.54, 1.75], [2.14, 4.02, 3.17], [5.64, 5.85, 0.11], [5.68, 5.67, 3.86], [2.69, 6.58, 6.56], [4.12, 8.83, 8.07], [8.94, 5.29, 5.49], [9.11, 1.84, 6.85], [4.01, 5.37, 6.6], [7.13, 6.25, 2.93], [2.37, 4.94, 7.05], [4.07, 5.16, 0.87], [8.77, 3.02, 2.67], [3.44, 1.39, 1.86], [1.25, 2.95, 0.33], [8.69, 5.84, 3.67], [5.13, 4.06, 3.85], [2.75, 7.74, 8.09], [7.36, 2.21, 3.45], [1.62, 5.81, 3.19], [5.88, 1.71, 9.44], [1.72, 2.79, 4.52], [4.26, 4.02, 7.83], [2.3, 1.83, 7.48], [4.18, 9.07, 4.68], [4.81, 2.13, 1.09], [6.84, 7.05, 7.35], [1.16, 9.02, 4.98], [0.05, 5.85, 0.34], [8.87, 8.6, 1.61], [7.59, 0.6, 4.18]], "Ni": [[5.79, 5.39, 7.86], [1.21, 6.3, 8.33], [2.34, 0.07, 8.53], [8.91, 7.12, 7.05], [0.35, 6.89, 4.63], [0.61, 1.92, 8.45], [4.03, 1.92, 8.46], [7.94, 3.57, 6.15], [7.05, 7.1, 1.15], [0.72, 4.31, 1.67], [7.36, 4.21, 3.83], [3.45, 8.98, 2.63], [9.65, 4.24, 8.95], [2.22, 5.84, 0.97], [0.32, 0.21, 0.44], [9.01, 9.64, 7.83], [9.17, 7.73, 9.59], [7.83, 5.81, 8.95], [0.19, 4.26, 3.99], [5.81, 4.99, 1.94], [3.7, 5.39, 2.98], [5.63, 4.81, 5.62], [8.2, 4.88, 1.58], [6.15, 9.27, 5.15], [5.88, 2.88, 7.31], [2.31, 5.14, 5.01], [1.04, 0.88, 6.26], [3.66, 5.96, 8.72], [3.1, 3.42, 1.23], [7.49, 8.53, 3.06], [8.9, 9.07, 5.14], [2.49, 0.73, 4.35], [8.59, 0.85, 2.44], [7.79, 2.08, 8.5], [9.08, 2.46, 0.75], [5.71, 7.63, 8.95], [5.23, 3.79, 9.61], [4.37, 7.12, 1.27], [5.23, 7.6, 3.58], [3.74, 2.69, 3.49], [3.64, 0.35, 6.49], [0.08, 6.73, 2.11], [2.11, 8.15, 0.54], [2.71, 7.62, 4.53], [2.34, 3.7, 8.59], [7.51, 1.2, 6.1], [9.27, 1.96, 4.54], [6.81, 2.58, 1.45], [5.85, 2.49, 4.84], [1.39, 8.12, 6.64]], "W": [[7.26, 6.84, 5.08], [5.64, 0.76, 2.9], [0.76, 3.6, 6.46], [3.47, 3.0, 6.04], [7.29, 9.7, 0.45], [6.0, 0.22, 7.72], [4.72, 7.49, 6.43], [0.89, 9.01, 2.86], [4.42, 9.71, 0.38], [1.28, 1.94, 2.44]]}}, "density": {"method": "The volume that VASP's r²SCAN gave after the learned potential's quench.", "known_error": "Against 31 measured amorphous metals it was 3% high on average, and its root-mean-square error in a change was 9%.", "g_per_cm3": 9.39}, "resistivity": {"method": "Calculated by the Kubo–Greenwood formula, in r²SCAN without spin, by our plane-wave PAW DFT code, at 500 eV on a shifted 3×3×3 mesh. The formula's delta function is broadened to a half-width of 0.1 eV at 1/e of its height. The conductivity is averaged over the axes. The structure is VASP's relaxed one, with no thermal motion, so the temperature enters only by the Fermi function. Spin–orbit coupling, localisation beyond the cell, and a real sample's impurities, voids and surfaces are left out.", "known_error": "It narrowly missed our bar on 93 measured amorphous metals with under 40% of Mn, Fe and Co. It was about 10% low on average, and the root-mean-square error of the logarithm was 26% (32% among films), against 53% for one constant. By a split made afterwards, the 71 that are based on transition metals give 21% against 28%, with 83% of clearly different pairs in the right order, where our bar is 85%. All ten that measure over 300 µΩ cm came out at 0.4 to 0.7 of that. Only one of the 93 held nitrogen, and none was a boride or phosphide of an early transition metal.", "cautions": ["Some of these results are doubtful; see the notes after them."], "at_300_k_microohm_cm": 193.0, "at_other_broadenings_microohm_cm": {"0.05 eV": 212.0, "0.2 eV": 176.0, "0.4 eV": 173.0}, "notes_on_the_results": {"cautions": ["In this cell, the program found no broadening at which the conductivity is level at 300 K.", "Among the checked alloys that were calculated at 100 to 200 µΩ cm, one constant did as well as this method (22%), so a small difference from another such alloy may not be real."]}}, "density_of_states": {"method": "Our sums over the same levels, in r²SCAN without spin, by our plane-wave PAW DFT code, each broadened by exp(−x²/s²) with s = 0.15 eV, and counting both spins.", "known_error": "It wasn't checked against measurements. A measured Sommerfeld coefficient is larger than the bare one, by the electrons' coupling to vibrations and spins.", "at_the_fermi_level_per_ev_and_atom": 0.47}, "run_times": ["r²SCAN ground state and Kubo–Greenwood sums in our DFT code (100 atoms): 110 s on 16 vCPUs (AMD EPYC)."]}